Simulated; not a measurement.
{"formula": "YGa2", "space_group": "P6/mmm", "property": "relaxed structure and ground state", "method": {"name": "MS2", "program": "VASP 6.6.1", "in_general": "The crystal is relaxed with density functional theory in VASP, a plane-wave PAW code, using MS2, a meta-GGA functional, with spin. DFT starts from a learned potential's guess (PET-MAD or PET-OMat) where that lies near the starting structure, and from the starting structure too where the guess goes far. A few collinear magnetic orders are tried wherever a moment survives, and the relaxation keeps the starting symmetry unless such an order lowers it. All this is at 0 K, for perfectly ordered crystals, without zero-point energy, spin–orbit coupling, a Hubbard U or long-range dispersion forces. VASP gives the energies, forces and stresses, and our own optimiser moves the atoms and the cell, with the stress corrected for the finite cutoff. In our tests, runs on one structure settled in states up to 0.17 eV per atom apart, and volumes were up to 8% too small."}, "structure": {"cell": {"a": 4.177, "c": 4.074}, "sites": [["Y", "1a", 0, 0, 0], ["Ga", "2d", "1/3", "2/3", 0.5]], "relaxed_in": "MS2", "starting_structure": "a measured one from the Crystallography Open Database", "before_relaxation": {"space_group": "P6/mmm", "cell": {"a": 4.217, "c": 4.111}, "sites": [["Y", "1a", 0, 0, 0], ["Ga", "2d", "1/3", "2/3", 0.5]]}}, "values": {"volume_Å3_per_atom": 20.52, "density_g_per_cm3": 6.16, "formation_energy_eV_per_atom": -0.733, "band_gap_eV": 0.0, "magnetic_order": "none"}, "measured": ["Measured at an unlisted temperature: a = 4.217 Å and c = 4.111 Å (Yatsenko et al., Journal of the Less-Common Metals 64, 185, 1979; COD 1523117). The relaxed volume is 2.8% smaller."], "notes_on_the_results": {"notes": ["Relaxed YGa₂: space group P6/mmm, 3 atoms in the primitive cell, 20.52 Å³ per atom, 6.16 g/cm³", "Neighbours: Y has 12 Ga at 3.16 Å. Ga has 3 Ga at 2.41 Å and 6 Y at 3.16 Å.", "Formation energy: −0.733 eV per atom, from hcp Y (space group P6_3/mmc, ferromagnetic in MS2, unlike the real metal) and α-Ga (space group Cmce).", "Magnetism: no moments. No lower state came from starting with parallel spins.", "Band gap (MS2): none, so it is a metal. The density of states at the Fermi level, averaged over about 0.1 eV, is 0.39 per eV per atom."]}, "run_times": {"this_calculation": ["VASP, MS2 single point, 3 runs (3 atoms, light settings): from 70 s (8×8×8 k-mesh) to 2.7 min (8×8×8 k-mesh, spin-polarised) on 4 vCPUs (AMD EPYC), summing to 5.3 min.", "The learned potential PET-OMat, finite-difference Hessian to precondition DFT's relaxation, 2 runs (3 atoms): 7 to 10 s each on 4 vCPUs.", "VASP, MS2 relaxation (3 atoms, 392 k-points, 3 steps): 3.7 min on 4 vCPUs (AMD EPYC).", "VASP, MS2 relaxation (3 atoms, 13×13×13 k-mesh, 3 steps): 16 min on 16 vCPUs (Intel Xeon).", "VASP, MS2 single point with band energies (3 atoms, 10×10×10 k-mesh, bands at 171 k-points): 3.4 min on 4 vCPUs (AMD EPYC).", "Together these used 5.0 vCPU-hours."]}}